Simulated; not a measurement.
{"property": "adsorption energy", "adsorbate": "AlMe3", "adsorbate_name": "trimethylaluminium", "adsorbate_formula": "C3H9Al", "surface": "bare Re(0001)", "series": ["Adsorption of the methylaluminium chlorides on bare Re(0001), changing the number of Cl", "Adsorption of compounds of Al on bare Re(0001), changing the ligands", "Adsorption of the compounds MMe3 on bare Re(0001), changing the central atom M", "Adsorption of AlMe3 on the close-packed faces of bare metals, changing the metal"], "definition": "The energy of the slab with one adsorbate, less those of the relaxed clean slab and the free adsorbate, so that a negative one means binding. It has no zero-point, thermal or spin–orbit term.", "method": "Plane-wave PAW DFT, with a dipole correction and Gaussian smearing of 0.2 eV, extrapolated to none. r²SCAN+rVV10 relaxed the slabs at a cutoff of 570 eV with a shifted 2×2 mesh, and their energies are single points with a Γ-centred 3×3 mesh. rev-vdW-DF2 and vdW-DF2 each relaxed the lowest structure and its references again, with no search of its own (so a looser form may be lower in it) and with the slab scaled to its own lattice, at 510 eV (570 for vdW-DF2). The free adsorbate is in a box, at Γ with 0.01 eV of smearing, relaxed from a conformer that the learned potential OrbMol chose. The DFT code's cutoffs are the middle of a smooth edge, and its single points have its search for lower electronic states. The slab's runs have no spin.", "slab": "The slab was cut from the bulk crystal, with 4 atomic layers. The lowest 2 are held at the bulk's places. Its cell has 64 Re, and one adsorbate on one side, which is 0.95 per nm².", "search": "The learned potential PET-MAD with D3 and another learned potential proposed poses from 240 starts and 48 further moves. DFT took a few steps in 9 trials, and went on to relax 4. The search was for the whole molecule, and didn't look for its reactions, whose products may lie much lower. Starts were put in contact, so a barrier may lie between the gas and a structure here.", "known_errors": "Against 16 measured energies of NH₃ and small organic molecules on Cu, Ag, Au and Pt, r²SCAN+rVV10 failed our check. It missed them by 0.22 eV on average (31% of their mean), always binding too strongly, and changes between like cases by 0.22 eV (42%). The other methods' errors in the energies were 11% in rev-vdW-DF2, 34% in vdW-DF2 and 55% in RPBE (4 cases). None of those adsorbates had Al. Against the RPA on its own structures, on Cu, Ru, Mo and TiN, r²SCAN+rVV10 bound molecules more strongly by 0.42 eV on average (44%, in 38 cases), and atoms and radicals by 0.45 eV (12%, in 17). rev-vdW-DF2 did so by 21% and 13%. In 70 random cases, two searches that were at least as thorough as this one differed by over 0.05 eV in five (by up to 1.2 eV, or about 50%), and in a sixth only one of them found a minimum with the molecule whole. So a lower structure is missed in a few per cent or more. In 25 cases, 1.3 to 2 times the area moved the energy by 0.02 eV on average (1%), and 0.19 at most. On ten metallic faces two more held layers moved CO's and O's energies by 0.06 eV on average (2%), and by 0.13 at most.", "notes": ["The energies count from a single molecule, but its vapour can be largely dimers or larger clusters, from which it would bind less strongly."], "adsorption_energy_eV": {"r²SCAN+rVV10": -2.19, "rev-vdW-DF2": -1.8, "vdW-DF2": -0.74}, "agreement": "The 3 functionals agree on the sign. They span 1.45 eV, or 66% of r²SCAN+rVV10's value.", "the_same_from_half_of_Al2Me6_eV": {"r²SCAN+rVV10": -1.63, "rev-vdW-DF2": -1.36, "vdW-DF2": -0.52}, "log10_of_the_desorption_rate_per_s": {"about": "Only an estimate, which takes the binding energy for the barrier. Its prefactor of 1e16 per second is assumed, and could be off by two or three powers of ten. Each 0.1 eV of error in the energy is about another, and r²SCAN+rVV10 mostly binds too strongly, so the true rate is probably higher, and may lie outside the range. A reaction may come first.", "150 °C": {"r²SCAN+rVV10": -10, "range_over_the_functionals": [-10, 7]}, "300 °C": {"r²SCAN+rVV10": -3, "range_over_the_functionals": [-3, 9]}}, "in_r²SCAN+rVV10": {"geometry": {"about": "A bond here is a distance within 0.4 Å of the sum of two covalent radii, or 0.3 Å with H.", "binding": "Its Al is bonded to 3 Re of the surface; 1 of its C is bonded to 1 Re of the surface.", "bonds_to_the_surface": {"adsorbate Al (which had bonds to 3 C) to surface Re": {"ang": [2.59, 2.63, 2.63], "bond_index_ICOBI": [0.29, 0.28, 0.28]}, "adsorbate C (which had bonds to 1 Al and 3 H) to surface Re": {"ang": [2.45], "bond_index_ICOBI": [0.3]}}, "height_of_its_lowest_Al_over_the_outermost_Re_ang": 2.09, "its_most_changed_bonds_free_and_adsorbed_ang": {"Al–C": [[1.953, 2.091], [1.953, 1.996], [1.953, 1.996]], "C–H": [[1.092, 1.118], [1.092, 1.104], [1.095, 1.104], [1.095, 1.09]]}, "angles_free_and_adsorbed_deg": {"at its bonded Al": [[120.0, 120.0, 120.0], [109.6, 109.6, 115.9]]}, "largest_move_in_the_slab_but_for_H_ang": {"Re": 0.12}, "shortest_distance_to_its_periodic_images_ang": 5.96}, "parts_of_the_energy_eV": {"straining_the_slab": 0.23, "straining_the_adsorbate": 1.02, "between_its_periodic_images_without_the_slab": 0.0, "joining_the_two_in_those_shapes": -3.44}, "rVV10's_term_within_the_whole_eV": -0.63, "bader_charges_e": {"warning": "Some basins in these runs were ill defined or lay off the nuclei, so these charges are less sure than usual.", "net_on_the_adsorbate's_atoms": 0.27, "at_its_closest_bonds_before_and_after": {"adsorbate Al (which had bonds to 3 C)": [2.35, 2.34], "adsorbate C (which had bonds to 1 Al and 3 H)": [-0.75, -0.63], "surface Re": [-0.08, -0.14]}}, "dipole_of_the_free_adsorbate_debye": 0.0, "work_function_clean_and_covered_eV": [5.11, 4.26], "d_band_centre_of_the_clean_site_from_the_fermi_level_eV": {"Re": -0.39}, "other_relaxed_structures": [{"binding": "Its Al is bonded to 3 Re of the surface; 3 of its C are each bonded to 1 Re of the surface.", "closest_bonds": ["adsorbate Al (which had bonds to 3 C) to surface Re, 2.64 Å", "adsorbate Al (which had bonds to 3 C) to surface Re, 2.64 Å"], "energy_from_the_same_zero_eV": -2.15}, {"binding": "Its Al is bonded to 3 Re of the surface; 2 of its C are each bonded to 1 Re of the surface.", "closest_bonds": ["adsorbate Al (which had bonds to 3 C) to surface Re, 2.61 Å", "adsorbate Al (which had bonds to 3 C) to surface Re, 2.61 Å"], "energy_from_the_same_zero_eV": -2.15}], "structure": {"about": "In Å, from the slab's nearest atom, with z along the outward normal.", "cell_ang": [[11.006, 0.0, 0.0], [-5.503, 9.532, 0.0], [0.0, 0.0, 28.0]], "adsorbate": ["Al 0.00 1.66 2.04", "C 1.55 2.72 2.71", "H 2.38 3.13 2.10", "H 2.06 2.04 3.41", "H 1.15 3.58 3.24", "C -1.78 2.69 2.45", "H -2.76 2.22 2.56", "H -1.86 3.77 2.55", "H -1.28 2.40 3.41", "C -0.14 -0.21 2.71", "H -1.09 -0.29 3.24", "H -0.09 -1.13 2.10", "H 0.70 -0.31 3.41"], "nearest_atoms_of_the_slab": ["Re 0.00 0.00 0.00", "Re 1.44 2.49 0.00", "Re -1.43 2.49 0.04", "Re -1.38 -2.33 -0.08", "Re 2.77 4.85 -0.08", "Re 1.39 -2.33 -0.08", "Re 4.15 2.45 -0.08", "Re -2.76 4.85 -0.08", "Re -4.14 2.45 -0.08", "Re 0.01 4.86 -0.08", "Re -2.77 0.05 -0.08", "Re 2.78 0.06 -0.07"]}}, "as_the_other_functionals_relaxed_it": {"rev-vdW-DF2": {"lattice_longer_by_percent": 0.5, "bond_from_its_Al_to_Re_ang": 2.61}, "vdW-DF2": {"lattice_longer_by_percent": 3.0, "bond_from_its_Al_to_Re_ang": 2.74}}, "orbital_levels_from_the_vacuum_eV": {"about": "An empty level within 1.2 eV of the vacuum is left out.", "r²SCAN+rVV10": {"free_adsorbate": {"highest_filled": -6.51}}}, "runs_below": "They are those on the slab with its adsorbate, and any that ran out of memory. The references' had like inputs, and are left out with their warnings. The first steps were stopped after six on purpose, which the DFT code can call a failure.", "run_times": ["relaxations with a learned potential, and not DFT (77 atoms): 23 s on one shared H100.", "search for poses with the learned potential PET-MAD-S 1.6.0 and D3 (77 atoms): 759 s on 16 vCPUs (Intel Xeon).", "r²SCAN+rVV10 first steps from several poses in the DFT code, 3 runs (77 atoms): 249 to 902 s each on 8 vCPUs (AMD EPYC).", "r²SCAN+rVV10 relaxation, 2 runs (77 atoms): 235 to 349 s each on 8 vCPUs (AMD EPYC).", "run in the DFT code that needed more memory, 2 runs: 50 to 309 s each on 8 vCPUs (AMD EPYC).", "r²SCAN+rVV10 single point (77 atoms): 311 s on 16 vCPUs (AMD EPYC).", "r²SCAN+rVV10 single point, 3 runs (77 atoms): 262 to 304 s each on 8 vCPUs (AMD EPYC).", "rev-vdW-DF2 relaxation (77 atoms): 137 s on 8 vCPUs (AMD EPYC).", "rev-vdW-DF2 single point (77 atoms): 213 s on 8 vCPUs (Intel Xeon).", "vdW-DF2 relaxation (77 atoms): 401 s on 8 vCPUs (AMD EPYC).", "vdW-DF2 single point (77 atoms): 91 s on 8 vCPUs (AMD EPYC)."]}